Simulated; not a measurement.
{"formula": "Ti2Co3In", "space_group": "P-3m1", "property": "relaxed structure and formation energy", "method": {"name": "r²SCAN", "program": "dft", "known_error": "On magnetic metals in our tests, it missed measured formation enthalpies by 0.08 eV per atom and volumes by 2% on average. Its competing phases and elements may have used any of our builds. Put on one zero, their energies agreed within 0.13 meV per atom in nine of ten, but about one magnetic run in fifty ended in another state."}, "notes": ["A learned potential took the relaxation's first steps, and DFT finished it. No distortion of lower symmetry was looked for, except any that an order of spins or orbitals brings, so the crystal may be unstable against one.", "The hull is built from a list of measured and predicted phases of these elements, in the same method. Most of those were relaxed by a learned potential and then loosely by DFT, which in a few left the potential's cell as it was.", "In our tests the cohesive energies of 22 transition metals missed by 0.4 eV per atom on average, and a compound carries its elements' errors in proportion.", "The states at the Fermi level are averaged over about 0.1 eV.", "A label such as Ti1 counts that element's sites, in the structure's order.", "The formation energy is relative to ω-Ti (lower in r²SCAN than its usual form), ferromagnetic fcc Co (lower in r²SCAN than its usual form) and tetragonal In.", "r²SCAN puts the magnetic metals Cr, Fe and Co too low in energy beside many of their compounds, so one that has been made can seem unstable, most of all where that element is among its competing phases. In our tests, the formation energies of CoSb, Co₂P, Zr₂Co, HfCo₂, FeGe, FeSi and Cr₃Si lay about 0.1 to 0.2 eV per atom above measured ones, but those of Pt's alloys with Cr or Fe (CrPt₃, FePt, FePt₃ and Fe₃Pt) lay about as far below.", "r²SCAN can give a metal moments that are too large, or that the real one lacks, and can choose the wrong order."], "caution": "Some of these results are doubtful; see the notes after them.", "values": {"formation_energy_eV_per_atom": -0.315, "energy_above_hull_meV_per_atom": 12, "cohesive_energy_eV_per_atom": 4.64, "band_gap_eV": 0.0, "states_at_fermi_level_per_eV_per_atom": 0.35, "unenhanced_sommerfeld_coefficient_mJ_per_K2_per_mol_of_atoms": 0.82, "density_g_per_cm3": 7.83, "volume_Å3_per_atom": 13.7, "magnetic_order": "ferromagnetic", "kind_of_order_is_decided_in_this_method": false, "net_moment_μB_per_formula_unit": 2.01, "dimensions_of_bonding": 3, "is_polar": false, "nearest_neighbours_Å": {"Ti–Co": 2.49, "Co–In": 2.62}, "neighbours": {"Ti1": "8 Co (2 at 2.49 and 6 at 2.57 Å) and 6 Ti at 3.03 Å", "Ti2": "8 Co (6 at 2.60 and 2 at 2.76 Å) and 6 In at 3.03 Å", "Ti3": "8 Co at 2.55 to 2.65 Å, 3 In at 2.99 Å and 3 Ti at 3.03 Å", "Co1": "5 Ti (1 at 2.49, 3 at 2.55 and 1 at 2.76 Å), 3 In at 2.65 Å and 3 Co at 2.99 Å", "Co2": "4 Ti (3 at 2.60 and 1 at 2.61 Å), 4 In (3 at 2.62 and 1 at 2.63 Å) and 3 Co at 3.00 Å", "Co3": "7 Ti (1 at 2.56, 3 at 2.57 and 3 at 2.65 Å), 1 In at 2.71 Å and 6 Co (3 at 2.90 and 3 at 2.99 Å)", "In": "8 Co at 2.62 to 2.71 Å and 6 Ti (3 at 2.99 and 3 at 3.03 Å)"}, "lowest_mixture_of_other_formulas": [{"formula": "Ti3Co4In", "space_group": "R-3m", "share_of_atoms": 0.667, "formation_energy_eV_per_atom": -0.358, "structure_is_by_analogy": true}, {"formula": "Co2TiIn", "space_group": "Fm-3m", "share_of_atoms": 0.333, "formation_energy_eV_per_atom": -0.266, "structure_is_from": "the Materials Project"}], "energy_above_that_mixture_meV_per_atom": 12}, "structure": {"cell": {"a": 4.252, "c": 10.496}, "sites": [["Ti", "1a", 0, 0, 0], ["Ti", "1b", 0, 0, 0.5], ["Ti", "2d", "1/3", "2/3", 0.1697], ["Co", "2c", 0, 0, 0.237], ["Co", "2d", "1/3", "2/3", 0.418], ["Co", "2d", "1/3", "2/3", 0.9262], ["In", "2d", "1/3", "2/3", 0.6684]], "relaxed_in": "r²SCAN", "before_relaxation": {"source": "a guess, made by putting other elements into another crystal's structure, and relaxing or resizing it with learned potentials", "space_group": "P-3m1", "cell": {"a": 4.266, "c": 10.498}, "sites": [["Ti", "1a", 0, 0, 0], ["Ti", "1b", 0, 0, 0.5], ["Ti", "2d", "1/3", "2/3", 0.1696], ["Co", "2c", 0, 0, 0.2368], ["Co", "2d", "1/3", "2/3", 0.4168], ["Co", "2d", "1/3", "2/3", 0.9259], ["In", "2d", "1/3", "2/3", 0.6679]]}}, "notes_on_the_results": {"notes": ["Learned potentials relaxed some other structures of this formula and put them higher, and DFT didn't calculate them, so one may still be lower. The nearest is in space group P4/mmm, and is estimated to lie about 25 meV per atom higher.", "The relaxed crystal is itself among the listed phases, one built by analogy with a form of Ti₂Co₃Ga.", "The magnetic order is undecided, since the lowest states are too close to rank with confidence."]}, "run_times": {"relaxation_and_ground_state": ["The learned potential PET-OMat, first guess at the structure, which DFT may not use (12 atoms): 14 s on 4 vCPUs (AMD EPYC).", "r²SCAN single point, 2 runs (12 atoms, spin-polarised): 32 s (81 k-points) and 46 s (243 k-points, light settings) on 4 vCPUs (AMD EPYC).", "r²SCAN relaxation, 5 runs (spin-polarised): from 16 s (12 atoms, 243 k-points, 5 steps) to 75 s (24 atoms, 120 k-points, 6 steps) on 16 vCPUs (AMD EPYC), summing to 3.5 min.", "r²SCAN single point, 10 runs (12 atoms, light settings): from 10 s (243 k-points) to 36 s (243 k-points, spin-polarised) on 4 vCPUs (AMD EPYC), summing to 3.8 min.", "r²SCAN single point, 32 runs (spin-polarised): from 8 s (12 atoms, 400 k-points, light settings) to 1.9 min (48 atoms, 144 k-points, light settings) on 16 vCPUs, summing to 21 min.", "r²SCAN single point with band energies, 3 runs (12 atoms, 576 k-points, spin-polarised): from 19 s (bands at 41 k-points) to 28 s (bands at 192 k-points) on 16 vCPUs (AMD EPYC), summing to 69 s.", "Together these used 7.2 vCPU-hours."]}}